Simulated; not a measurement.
{"formula": "BiFeO3", "space_group": "P4mm", "property": "surface energy and band edges", "of": {"face": "(1 1 1)", "terminations": ["Fe, with 3 O at 0.84 Å beneath it as cut", "Bi, with 3 O at 0.48 Å beneath it as cut"]}, "method": {"name": "r²SCAN+U (U = 2.5 eV on Fe) on a slab", "program": "dft"}, "notes": ["The slab's two sides differ, so its energy and stress are their means, and any pair of numbers is in the order of the terminations.", "With a U, the d or f electrons at a face may have several states, and no other was sought.", "The slab is bare and stoichiometric. A learned potential (PET-OMat) chose its cut.", "The values leave out spin–orbit coupling.", "The remaining notes are on the crystal's structure and ground state.", "In our tests on oxides, the gap in r²SCAN with a U missed measured ones by 0.5 eV on average, and was about as often too wide as too narrow.", "With spin–orbit coupling a gap in r²SCAN+U is usually too narrow, so it needn't be nearer the real one than the gap without.", "r²SCAN+U can choose the wrong magnetic order, or give one to a crystal that really has none."], "caution": "Some of these results are doubtful; see the notes after them.", "values": {"mean_surface_energy_J_per_m2": null, "ionisation_energy_eV": null, "electron_affinity_eV": null}, "structure": {"cell": {"a": 3.721, "c": 4.788}, "sites": [["Bi", "1a", 0, 0, 0], ["Fe", "1b", 0.5, 0.5, 0.4299], ["O", "1b", 0.5, 0.5, 0.8123], ["O", "2c", 0.5, 0, 0.2826]], "relaxed_in": "r²SCAN+U (U = 2.5 eV on Fe)", "starting_structure": "a calculated one from the Open Quantum Materials Database", "slab": {"atoms": 80, "thickness_A": 18.4, "surface_cell": {"a": 5.26, "b": 10.93, "gamma": 90.0}}}, "ground_state": {"method": "r²SCAN+U", "program": "dft", "energy_above_hull_meV_per_atom": 19, "magnetic_order": "antiferromagnetic"}, "notes_on_the_results": {"notes": ["As cut, the slab has an electric field inside, from a polar cut or from charge that passes between its sides, and it wasn't relaxed. Another termination of this face needn't have one. Such a field tilts a slab's levels, and makes its energy depend on its thickness. So its figures are unreliable, and none is given as a value.", "The cut breaks 7.0 Bi–O (2.30 Å) and 7.0 Fe–O (1.99 Å) bonds per nm², besides 7.0 Bi–O (2.78 Å) contacts, for the two new faces together.", "The remaining notes are on the crystal's structure and ground state.", "Another structure of this formula, a measured one (COD 2102909) in space group R3c, lies 15 meV per atom below the crystal."], "on_the_method": {"known_error": "None applies, since it gives no value."}}, "run_times": {"this_property": ["The learned potential PET-OMat, first guess at the structure, which DFT may not use (10 atoms): 9 s on 4 vCPUs (Intel Xeon).", "The learned potential PET-OMat, screening and relaxations of candidate slabs, 5 runs (at most 96 atoms): from 51 s (1 face) to 4.3 min (12 faces) on 16 vCPUs, summing to 11 min.", "r²SCAN+U single point, 6 runs (spin-polarised, cell with vacuum): from 12 min (50 atoms, 96 k-points) to 3.2 h (120 atoms, 35 k-points) on 32 vCPUs, summing to 9.6 h.", "r²SCAN+U single point, 5 runs (spin-polarised): from 21 s (10 atoms, 81 k-points) to 55 s (10 atoms, 108 k-points) on 4 vCPUs, summing to 3.0 min.", "r²SCAN+U single point, 11 runs (spin-polarised): from 43 s (10 atoms, 1,728 k-points) to 45 min (60 atoms, 9 k-points, cell with vacuum) on 16 vCPUs, summing to 94 min.", "r²SCAN+U relaxation in a fixed cell, 2 runs (12 k-points, spin-polarised, cell with vacuum): 5.8 min (30 atoms, 8 steps) and 27 min (50 atoms, 24 steps) on 16 vCPUs.", "r²SCAN+U single point with band energies (50 atoms, 15 k-points, bands at 29 k-points, spin-polarised, cell with vacuum): 4.8 min on 16 vCPUs (AMD EPYC).", "r²SCAN+U single point with band energies (10 atoms, 54 k-points, bands at 1 k-point, spin-polarised): 13 s on 4 vCPUs (AMD EPYC).", "r²SCAN+U single point, with its SCF unconverged (60 atoms, 64 k-points, spin-polarised, cell with vacuum): 28 min on 32 vCPUs (Intel Xeon).", "HSE06 single point with band energies (10 atoms, 54 k-points, bands at 2 k-points, spin-polarised): 44 s on 16 vCPUs (AMD EPYC).", "Together these used 362 vCPU-hours.", "These runs were for 6 cuts of its faces together."]}}